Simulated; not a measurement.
{"formula": "Hg5Te4Se", "space_group": "R3m", "property": "lattice thermal conductivity", "of": {"temperature_K": 300}, "method": {"name": "the phonons' Boltzmann equation with three-phonon, four-phonon and isotope scattering but none by electrons, and wave-like tunnelling between branches, on forces from r²SCAN+rVV10", "program": "The DFT code, phono3py 4.13 and FourPhonon 1.3, with our own scripts for the force constants", "known_error": "In our tests near 300 K, some in PBEsol, crystals that were too anharmonic for this method or had imaginary modes came out at 0.3 to 4 times the measured value."}, "notes": ["Te and Se are ordered here on sites with like surroundings, over which a real sample may mix them at random. The conductivity is the ordered model's. Scattering by disorder is left out, so the disordered alloy's may be several times lower, above all where it mixes unlike masses.", "An element's sites are numbered in the order in which the structure lists them.", "The supercells' electrons are smeared by 0.2 eV, which weakens any anomaly that comes from the Fermi surface.", "Wavevectors q are in the reciprocal axes of the conventional cell.", "The values leave out spin–orbit coupling."], "caution": "Some of these results are doubtful; see the notes after them.", "values": {"conductivity_W_per_m_K": null}, "structure": {"cell": {"a": 4.564, "c": 55.823}, "sites": [["Hg", "3a", 0, 0, 0], ["Hg", "3a", 0, 0, 0.1968], ["Hg", "3a", 0, 0, 0.3942], ["Hg", "3a", 0, 0, 0.5983], ["Hg", "3a", 0, 0, 0.7953], ["Te", "3a", 0, 0, 0.1464], ["Te", "3a", 0, 0, 0.5478], ["Te", "3a", 0, 0, 0.7449], ["Te", "3a", 0, 0, 0.9492], ["Se", "3a", 0, 0, 0.3464]], "relaxed_in": "r²SCAN+rVV10", "starting_structure": "a calculated one from the Alexandria database"}, "ground_state": {"method": "r²SCAN+rVV10", "program": "dft", "energy_above_hull_meV_per_atom": 14, "magnetic_order": "none"}, "notes_on_the_results": {"notes": ["The conductivity isn't settled, since at 300 K the calculated widths of its phonons are on average 14.0% of their frequencies, and we trust this perturbation theory only up to 8%. Without four-phonon scattering, whose calculated rates are unsure once they are so high, the mean width would be 5.5%. The fitted force constants give no imaginary phonon.", "The solution itself came to 0.40 W/(m K), as a mean over directions. That and the figures below may be far off, and count as no values. In our tests, crystals that were too anharmonic mostly came out at 0.4 to 0.9 times their measured conductivities, but CuI at 4 times. The force constants were fitted to the forces in 142 randomly displaced supercells, without the long-range forces of Born charges, which need a gap.", "By direction, the solution came to 0.41 W/(m K) in the plane of a and b, and 0.38 along c.", "In r²SCAN+rVV10 the crystal has no gap, or one of under 0.1 eV. Heat that electrons carry, which is most of a good metal's, is left out, and so is their scattering of phonons. In our test, InAs, InSb and black phosphorus, whose calculated gaps are under 0.1 eV, came within 13% of their measured conductivities. Cu, TiC and θ-TaN came within 15% of the lattice's part in published calculations that have that scattering, but W was 4 times as high. Al was about 2 to 3.5 times as high as published even without it. TiN, HfN, TaC and NbC, which were checked for their high values, were 4 to 9 times as high as published lattice parts.", "The heat capacity is 1.21 MJ/(m³ K). In displacements as large as classical thermal motion's, the cubic forces are 28% of the harmonic ones. The strongest bonds set that figure, which says little of a loosely held atom. Over all the modes, most of which carry little heat, the phonons' widths are on average 14.0% of their frequencies, and would be 5.5% without four-phonon scattering. Four-phonon collisions make 57% of the scattering of those that carry the heat.", "Half of the heat is carried by phonons below 25 cm⁻¹, and nine tenths below 75, in a spectrum that reaches 162 and whose widest gap runs from 90 to 107. Half is carried by free paths of over 4.3 nm, in modes that hold 1.7% of the heat capacity. Half is carried by phonons that are faster than 1.2 km/s, and half by those that live longer than 2.7 ps. These medians follow whichever modes still carry the heat, so more scattering can raise them.", "By frequency, in steps of 10 cm⁻¹ from zero, the shares of the heat are 15, 28, 10, 4, 6, 9, 10, 13 and 3%, with 3% above 90. By branch, counted from the lowest at each wavevector, the first 6 carry 18, 17, 2, 2, 1 and 2%, and the other 24 together 57%.", "These are the 8 modes with the largest shares of the heat on this mesh of 867 wavevectors, each with its number of equivalent wavevectors, its frequency, speed and lifetime, and their joint share: branch 2 at q = (1/17, 0, 0), ×6, 6 cm⁻¹, 1.4 km/s, 57 ps, 5.0%; branch 1 at q = (1/17, 0, 0), ×6, 5 cm⁻¹, 1.2 km/s, 62 ps, 4.1%; branch 2 at q = (0, 1/17, 1), ×6, 11 cm⁻¹, 1.4 km/s, 37 ps, 3.6%; branch 1 at q = (1/17, 0, 1), ×6, 10 cm⁻¹, 1.4 km/s, 21 ps, 2.0%; branch 2 at q = (0, 0, 1), a wave that triples the cell, ×2, 7 cm⁻¹, 1.0 km/s, 63 ps, 1.5%; branch 1 at q = (0, 0, 1), a wave that triples the cell, ×2, 7 cm⁻¹, 1.0 km/s, 63 ps, 1.5%; branch 1 at q = (1/17, 1/17, 1), ×12, 12 cm⁻¹, 1.3 km/s, 11 ps, 1.4%; branch 4 at q = (1/17, 0, 0), ×6, 15 cm⁻¹, 2.9 km/s, 3.4 ps, 1.4%. The modes nearest Γ also stand for the longer waves that the mesh misses, so their shares, and those of the lowest frequencies, depend on the mesh. The four-phonon rates are sampled at random, so the lifetime and share of a mode that is scattered mostly that way can be far off.", "It would be the same with one isotope of each element, and the same by relaxation times, which treat every collision as resisting the flow. Tunnelling between modes gives 29% of it, or 0.12 W/(m K), which is left out of the shares of the heat above. Our own correction for the longest sound waves, which phono3py's mesh samples poorly, gives 7% of the conductivity. In grains of 100 nm, whose walls scatter every phonon, it is 0.37 W/(m K), or 92% as much. Of the heat in those grains, tunnelling aside, half is carried below 38 cm⁻¹ and nine tenths below 76, and the lowest three branches carry 31%. With the bulk crystal's tunnelling, the conductivity within such a grain is 0.38 W/(m K) along a, 0.38 along b and 0.34 along c. Tunnelling isn't calculated again for the mean values with one isotope of each element and in grains, but is held at 0.12 W/(m K). No value is given without four-phonon scattering, since it came out over three times as high or unphysical, as can happen where a mode has almost no three-phonon decay on the mesh.", "By the fitted force constants, the lowest optical mode at Γ is 14 cm⁻¹, moving the atoms mostly perpendicular to c, with 70% of its kinetic energy on Hg (35% on Hg4 and 19% on Hg1) and 26% on Te (16% on Te4); and the lowest mode of the waves that double the cell, at q = (0, 1/2, 1), is 5 cm⁻¹, moving the atoms mostly perpendicular to c, with 78% of its kinetic energy on Hg (19% on Hg5 and 19% on Hg4) and 21% on Te. Under 40 cm⁻¹ the fit can be off by tens of cm⁻¹, and can hide a weak instability.", "At 300 K its phonons are strongly damped. Heat then also shifts their frequencies, which is left out, and can change the value by a third or more.", "Its harmonic spectrum, by frozen waves, leaves it unsettled whether any mode is imaginary.", "The remaining notes are on the crystal's structure and ground state.", "The ground state's bands, in r²SCAN+rVV10, touch or overlap only slightly, and that functional can close a real gap."]}, "run_times": {"this_property": ["Drawing of randomly displaced supercells: 2 s on 4 vCPUs (AMD EPYC).", "r²SCAN+rVV10 single point, 56 runs: from 26 s (30 atoms, 24 k-points) to 1.9 min (50 atoms, 24 k-points) on 16 vCPUs, summing to 53 min.", "r²SCAN+rVV10 single point, 5 runs (50 atoms): from 4 s (24 k-points) to 5 s (32 k-points) on one H100 GPU, summing to 22 s.", "r²SCAN+rVV10 single point, 85 runs: from 42 s (30 atoms, 24 k-points) to 11 min (40 atoms, 24 k-points) on 4 vCPUs, summing to 3.3 h.", "phono3py and FourPhonon, phonon Boltzmann transport with three-phonon scattering and randomly sampled four-phonon processes, after a fit of force constants to given forces (10 atoms, 867 three-phonon q-points): 3.2 min on 16 vCPUs (AMD EPYC).", "Together these used 28 vCPU-hours and 22 s of an H100."]}}